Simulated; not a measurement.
{"property": "core-level binding energies and their shifts (XPS)", "surface": "β-Si₃N₄(0001) with 6.0 NH₂ and 6.0 NH per nm²", "species": "Hhfac (hexafluoroacetylacetone (enol)), after a reaction on the surface. It is split into C5HF6O2 (with no bond to the surface) and H (bonded to the surface's N). Within the adsorbate 1 O–H bond opened.", "structure_from": "r²SCAN+rVV10 in our DFT code relaxed it, after a search with a learned potential. That search was for the whole adsorbate and met this product on the way, so other products may lie lower, and the barrier to it wasn't calculated. In that functional it lies at -1.30 eV from the clean slab and the free adsorbate.", "series": ["Core levels of the products of the adsorption of the β-diketones on β-Si₃N₄(0001) with 6.0 NH₂ and 6.0 NH per nm², changing the end groups", "Core levels of the products of the adsorption of Hhfac on NHx-ended nitrides, changing the nitride", "Core levels of the products of the adsorption of Hhfac on the metals, nitrides and oxides that meet in selective deposition, changing the surface", "Core levels of the products of the adsorption of Hhfac on β-Si₃N₄(0001), changing how the surface is ended"], "slab": "The slab was cut from the bulk crystal, with five atomic planes. Its lowest layers are held at the bulk's places, and their cut bonds are capped with H. Its top was annealed with the learned potential PET-MAD-S 1.6, and r²SCAN+rVV10 then chose among several forms. Here its cell has 45 Si, 69 N, 47 H, 2 O, 5 C and 6 F in all, on 1.50 nm², which makes 0.67 of the added species per nm². The crystal's own narrow channels run straight through the slab, to its held back.", "definition": "A binding energy is the energy that takes one electron out of that atom's core shell, with the other electrons relaxed and the nuclei held, as in the main line of an X-ray photoelectron spectrum (XPS). It counts from the clean face's vacuum level, with the substrate's own lines held where they are on the clean face, as spectra are aligned in practice. A measured spectrum counts from the sample's Fermi level, and so lies several eV lower, so it's the distances between the lines here, the substrate's included, that compare with one. A shift is this line less the other, so that a positive one is a higher binding energy. Its initial-state part is the change in the depth of the shell's Kohn–Sham level without a hole, and its final-state part is the rest, which is negative where the hole is better screened. Satellites, multiplets and vibrations are left out.", "method": "Plane-wave PAW DFT in VASP 6.6.1, in r²SCAN, HSE06 and PBEsol, all on that one structure, with a cutoff of 450 eV, real-space projectors, Gaussian smearing of 0.05 eV, the Γ point, and the Coulomb kernel cut off across the vacuum. The PAW files are Si_GW, N_GW, H, O, C and F. Each energy is the difference of two self-consistent total energies, with and without the hole (ΔSCF). The hole is spherical and has no spin, and the rest of the core is frozen. The runs have no spin. The electron leaves the slab. Our own classical correction turns the thin slab, with a hole in every cell, into a thick solid with one hole. It treats the hole as a charge in a layered dielectric (after Komsa and Pasquarello, Phys. Rev. Lett. 110, 095505, 2013), whose permittivity is the slab's own answer to a field in r²SCAN. With a hole the bands' fillings are held, with few or no empty bands, so VASP's warnings of too few bands and of their order are expected. The energy is minimised until a step gains under 3 meV, or for at most 16 steps (twice, if those still gain over 30), in PBEsol from the ground state's orbitals, and then in each other functional from the last one's. That aims at the state which grows out of the ground state, though where the hole pulls an empty level down, electrons can drift into it. Charges are Bader's, from critic2, and count the hole's own. They're only a rough guide to a shift, since a hole makes its atom's basin swell, and the border between two atoms of one element moves easily. So a species' gain of Bader electrons overstates what the hole draws from the slab, most of all where its atom is bonded to the surface. A bond here is a distance within about 0.4 Å of the sum of two covalent radii.", "scale": "The calculation gives only differences, so each functional is made to match one measured line of each element, which no shift depends on: F 1s at 694.31 eV in HF gas (as given by Beach, 1985); O 1s at 539.9 eV in H2O gas (as given by Ozaki et al., 2016); C 1s at 290.84 eV in CH4 gas (as given by Wang and Chong, 2025); N 1s at 405.52 eV in NH3 gas (as given by Jana and Herbert, 2023); Si 2p3/2 at 107.1 eV in SiH4 gas (our estimate from the 107.3 eV that Ozaki et al., 2016 give for Si 2p, which we take for the doublet's centre).", "known_errors": "Our lab check was on OH, water and small molecules on oxides, half of them on TiO₂. r²SCAN missed 14 measured shifts between two lines of one element in one sample by 0.30 eV on average, or 11% of their mean size (HSE06 by 0.31 eV and PBEsol by 0.29 eV), and by 1.1 at most, and had the right sign in 14 of the 14 of 0.2 eV or more. It missed 4 distances between lines of unlike elements by 0.34 eV on average, or 0.16% (HSE06 by 0.26 eV and PBEsol by 0.53 eV), and by 0.5 at most. That met our own marks. It had no case like this one, with such a species on this sort of substrate, so these values' errors may be larger. On the molecules by which we chose the PAW files, r²SCAN's shifts differed on average from those of all-electron PySCF, whose whole core relaxes, by 0.03 eV for F (3%; 8 molecules; 0.01 eV in the final-state part alone), 0.03 eV for O (2%; 8 molecules; 0.05 eV in the final-state part alone), 0.05 eV for C (1%; 10 molecules; 0.03 eV in the final-state part alone), 0.04 eV for N (1%; 8 molecules; 0.02 eV in the final-state part alone) and 0.18 eV for Si (7%; 6 molecules; 0.11 eV in the final-state part alone). In tests on a few insulators and semiconductors, a line moved by 0.03 eV on average and 0.16 at most with the holes twice as far apart, at the same coverage (21 holes, in PBEsol); by 0.03 eV on average and 0.10 at most with a thicker slab (9 holes, in PBEsol); by 0.01 eV on average and 0.08 at most with a finer k-mesh (15 holes, in PBEsol); by 0.03 eV on average and 0.13 at most with a cutoff of 600 eV and exact projectors (9 holes, in r²SCAN). Between our thin slabs of one compound, the distance of the substrate's own lines from each other varies by up to about 0.4 eV (0.7 in SrTiO₃). No shift of a surface species from a free molecule was checked against measurements, and such a one also has the error of the face's vacuum level. The lines are for this coverage, and include the field of the species in the other cells. In three PBEsol tests outside metals, a quarter of the coverage moved a line by 0.14 to 0.37 eV, or 14 to 27% of the species' change to the vacuum level. A line also depends on its structure: bonds 0.02 Å shorter moved one molecule's Hf 4f by 0.22 eV.", "substrate": {"about": "Its own lines are of a hole on one atom near the clean slab's middle, which is only 4 Å under its outermost atoms, moved by their initial-state shifts to the mean of that element's atoms there.", "binding_energy_eV": {"Si 2p3/2": {"r²SCAN": 104.67, "HSE06": 104.68, "PBEsol": 104.55}, "N 1s": {"r²SCAN": 400.42, "HSE06": 400.44, "PBEsol": 400.55}}, "standard_deviation_of_those_atoms'_levels_in_r²SCAN_eV": {"Si": 0.05, "N": 0.1}, "electronic_permittivity_in_the_slab's_middle_in_r²SCAN": 4.1, "change_of_the_vacuum_level_from_the_clean_face's_in_r²SCAN_eV": 1.23}, "lines": [{"line": "F 1s", "atom": "F1", "which_is": "F in C5HF6O2 (which has no bond to the surface), bonded to C", "atoms_like_it_with_itself": 6, "bond_lengths_ang": {"C": [1.34]}, "height_over_the_clean_face's_outermost_heavy_atom_ang": 3.4, "binding_energy_eV": {"r²SCAN": 692.02, "HSE06": 692.04, "PBEsol": 691.99}, "shifts": [{"from": "free Hhfac's F bonded to C (the mean of 6 such atoms, at 694.49 eV in r²SCAN, which lie from 694.41 to 694.63)", "eV": {"r²SCAN": -2.47, "HSE06": -2.49, "PBEsol": -2.46}, "initial-state_part_in_r²SCAN_eV": -1.74, "final-state_part_in_r²SCAN_eV": -0.73}], "in_r²SCAN": {"bader_charge_without_and_with_the_hole_e": [-0.67, 0.07], "species'_gain_of_bader_electrons_with_the_hole": 0.04, "range_of_the_like_atoms'_initial-state_shifts_from_this_one_eV": [-0.04, 0.05], "correction_for_the_hole's_images_already_included_eV": 2.61}}, {"line": "O 1s", "atom": "O2", "which_is": "O in C5HF6O2 (which has no bond to the surface), bonded to C", "atoms_like_it_with_itself": 2, "bond_lengths_ang": {"C": [1.24]}, "hydrogen_bonds": ["accepted from N, 2.08 Å from the H"], "height_over_the_clean_face's_outermost_heavy_atom_ang": 2.0, "binding_energy_eV": {"r²SCAN": 535.14, "HSE06": 535.04, "PBEsol": 535.18}, "shifts": [{"from": "free Hhfac's O bonded to C", "eV": {"r²SCAN": -3.77, "HSE06": -3.87, "PBEsol": -3.76}, "initial-state_part_in_r²SCAN_eV": -2.64, "final-state_part_in_r²SCAN_eV": -1.13}], "in_r²SCAN": {"bader_charge_without_and_with_the_hole_e": [-1.18, -0.71], "species'_gain_of_bader_electrons_with_the_hole": 0.08, "range_of_the_like_atoms'_initial-state_shifts_from_this_one_eV": [0.0, 0.07], "correction_for_the_hole's_images_already_included_eV": 2.47}}, {"line": "C 1s", "atom": "C3", "which_is": "C in C5HF6O2 (which has no bond to the surface), bonded to O and 2 C", "atoms_like_it_with_itself": 2, "bond_lengths_ang": {"O": [1.24], "C": [1.41, 1.55]}, "height_over_the_clean_face's_outermost_heavy_atom_ang": 2.8, "rerun": "So r²SCAN and HSE06 were run again from r²SCAN's own ground state, which stops sooner, with less of that transfer, and those are the values here. Where a transfer is real, the first value may be the better one. PBEsol's correction for the images takes the new dipole too. At first r²SCAN gave 290.70 eV.", "doubt": "Its energy was slow to settle, probably as electrons drifted into a level that the hole pulls down. So every functional's value may include some or all of that transfer, and a measured line may be split, or lie higher. ", "binding_energy_eV": {"r²SCAN": 291.01, "HSE06": 291.21, "PBEsol": 290.91}, "shifts": [{"from": "free Hhfac's C bonded to O and 2 C (the mean of 2 such atoms, at 294.40 eV in r²SCAN, which lie from 294.33 to 294.47)", "eV": {"r²SCAN": -3.39, "HSE06": -3.4, "PBEsol": -3.4}, "initial-state_part_in_r²SCAN_eV": -2.4, "final-state_part_in_r²SCAN_eV": -0.99}], "in_r²SCAN": {"bader_charge_without_and_with_the_hole_e": [0.91, -0.19], "species'_gain_of_bader_electrons_with_the_hole": 0.1, "correction_for_the_hole's_images_already_included_eV": 2.51}}, {"line": "C 1s", "atom": "C4", "which_is": "C in C5HF6O2 (which has no bond to the surface), bonded to 3 F and C", "atoms_like_it_with_itself": 2, "bond_lengths_ang": {"F": [1.34, 1.34, 1.36], "C": [1.55]}, "height_over_the_clean_face's_outermost_heavy_atom_ang": 3.4, "binding_energy_eV": {"r²SCAN": 295.96, "HSE06": 296.24, "PBEsol": 295.77}, "shifts": [{"from": "free Hhfac's C bonded to 3 F and C (the mean of 2 such atoms, at 298.93 eV in r²SCAN, which lie from 298.76 to 299.11)", "eV": {"r²SCAN": -2.97, "HSE06": -2.97, "PBEsol": -2.95}, "initial-state_part_in_r²SCAN_eV": -2.02, "final-state_part_in_r²SCAN_eV": -0.95}], "in_r²SCAN": {"bader_charge_without_and_with_the_hole_e": [1.8, 0.9], "species'_gain_of_bader_electrons_with_the_hole": 0.06, "range_of_the_like_atoms'_initial-state_shifts_from_this_one_eV": [0.0, 0.06], "correction_for_the_hole's_images_already_included_eV": 2.59}}, {"line": "C 1s", "atom": "C5", "which_is": "C in C5HF6O2 (which has no bond to the surface), bonded to H and 2 C", "atoms_like_it_with_itself": 1, "bond_lengths_ang": {"H": [1.08], "C": [1.4, 1.41]}, "height_over_the_clean_face's_outermost_heavy_atom_ang": 3.2, "binding_energy_eV": {"r²SCAN": 288.23, "HSE06": 288.2, "PBEsol": 288.29}, "shifts": [{"from": "free Hhfac's C bonded to H and 2 C", "eV": {"r²SCAN": -3.56, "HSE06": -3.63, "PBEsol": -3.52}, "initial-state_part_in_r²SCAN_eV": -2.49, "final-state_part_in_r²SCAN_eV": -1.07}], "in_r²SCAN": {"bader_charge_without_and_with_the_hole_e": [0.03, -1.23], "species'_gain_of_bader_electrons_with_the_hole": 0.08, "correction_for_the_hole's_images_already_included_eV": 2.53}}, {"line": "N 1s", "atom": "N6", "which_is": "surface N bonded to 3 H and Si", "atoms_like_it_with_itself": 1, "bond_lengths_ang": {"H": [1.02, 1.03, 1.05], "Si": [1.82]}, "hydrogen_bonds": ["donated to N, 1.92 Å from the H", "donated to O, 1.66 Å from the H"], "height_over_the_clean_face's_outermost_heavy_atom_ang": 0.0, "binding_energy_eV": {"r²SCAN": 404.14, "HSE06": 404.19, "PBEsol": 404.01}, "shifts": [{"from": "the substrate's own line", "eV": {"r²SCAN": 3.72, "HSE06": 3.75, "PBEsol": 3.46}, "initial-state_part_in_r²SCAN_eV": 2.65, "final-state_part_in_r²SCAN_eV": 1.07}], "in_r²SCAN": {"bader_charge_without_and_with_the_hole_e": [-1.55, -1.45], "correction_for_the_hole's_images_already_included_eV": 2.15}}], "agreement_of_the_functionals": {"shifts_whose_sign_they_agree_on": 6, "shifts_whose_sign_they_disagree_on": 0, "their_mean_span": "0.10 eV, or 3% of the shifts' mean size"}, "clean_face's_top_atoms'_binding_energies_in_r²SCAN_eV": ["N bonded to 2 H and Si, 0.0 Å deep: 402.16", "N bonded to H and 2 Si, 1.5 Å deep: 400.95", "N bonded to 3 Si, 1.2 Å deep: 400.59", "N bonded to 3 Si, 2.9 Å deep: 400.64"], "structure": {"about": "In Å, with z along the outward normal. The atoms with lines are numbered, and the rest of the species and the slab's nearest atoms follow.", "cell_ang": [[13.158, 0.0, 0.0], [-6.579, 11.395, 0.0], [0.0, 0.0, 24.0]], "atoms": ["F1 0.00 0.00 0.00", "O2 2.22 -0.36 -1.38", "C3 1.96 -1.25 -0.56", "C4 0.53 -1.23 0.03", "C5 2.76 -2.34 -0.16", "N6 4.28 0.04 -3.33", "C 3.99 -2.64 -0.74", "O 4.63 -2.01 -1.61", "C 4.64 -3.98 -0.33", "F 4.18 -4.48 0.83", "F 5.97 -3.86 -0.22", "F 4.40 -4.91 -1.29", "F -0.27 -2.02 -0.73", "F 0.45 -1.68 1.29", "H 2.37 -3.01 0.59", "H 3.67 0.78 -3.00", "H 5.21 0.43 -3.54", "H 4.32 -0.68 -2.56", "Si 3.67 -0.77 -4.84", "H 0.54 0.18 -2.49", "H 5.92 -2.84 -3.02", "H 1.97 -2.83 -2.51", "H 7.03 -3.96 -2.54", "H 4.03 -2.92 -4.12", "N 4.41 -2.30 -4.84", "N 2.00 -0.97 -4.63", "N 6.22 1.45 -4.82", "H 5.95 2.24 -4.21", "N 4.23 0.05 -6.24", "N 6.58 -3.54 -3.34", "H 5.09 -7.17 -3.19", "H -1.47 -3.43 -3.15", "N 0.00 0.36 -3.33", "H 2.26 2.23 -4.00", "H 3.66 -7.68 -2.49", "N 2.01 1.74 -4.86", "N 4.13 -7.44 -3.35", "H 5.91 -5.47 -4.16", "Si 5.24 1.45 -6.23"]}, "run_times": ["the ground state of a slab in VASP, in PBEsol and then r²SCAN and then HSE06, with its answer to a field (174 atoms): 1,603 s on 16 vCPUs (Intel Xeon).", "a core hole of a slab in VASP, in PBEsol and then r²SCAN and then HSE06, 6 runs (174 atoms): 1,110 to 2,170 s each on 16 vCPUs (AMD EPYC, Intel Xeon).", "a core hole of a slab in VASP, in r²SCAN and then HSE06 (174 atoms): 1,055 s on 16 vCPUs (AMD EPYC)."]}